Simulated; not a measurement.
{"material": "amorphous In₅₃Sn₃₃Ga₁₄ oxide", "family": "amorphous oxide semiconductors", "design": {"base": "In", "second": "Sn", "second_percent": 33, "third": "Ga", "third_percent": 14, "fourth": null, "fourth_percent": 0}, "nominal_atomic_percent": {"Ga": 5.25, "In": 19.89, "O": 62.48, "Sn": 12.38}, "method": "One cell of this glass, which learned potentials quenched from the melt and DFT then relaxed. One cell's values scatter about the glass's. Springs kept the hot anions from pairing. So fast a quench leaves more disorder than a real glass has, and the composition may really crystallise or unmix. VASP then calculated the cells in r²SCAN+rVV10 at one k-point, without spin. A cell counts as relaxed if no force is over 0.15 eV/Å. A learned potential proposes how the ions follow a strain or a field, and directions in which it slides are pinned. That can leave one cell's modulus a fifth too high. The moduli are Voigt's averages, an upper bound. Neighbours are counted within 1.32 times the cation's usual distance to its three nearest anions, and their means are over the cations. The mean bond length averages each kind of bond's median. The formation energy is from the elements' crystals and molecules, whose runs had their own cutoff and k-meshes, with no correction. The electrons' responses are plain r²SCAN's. ε∞ is from our DFT code, by perturbation theory on a 3×3×3 mesh, with the cells as VASP had relaxed them. The ions' part of κ is VASP's, with Born charges from a finite field at one k-point. The spectrum is VASP's, of independent electrons on a 3×3×3 mesh, with the empty bands raised by HSE06's shift. Tauc's line is fitted where α is 30,000 to 200,000 per cm, and no gap is given where it ends well below the cells' lowest transitions. The index is at 633 nm, from our DFT code's ε∞, with that spectrum's dispersion.", "check_against_measurements": {"summary": "Against measurements on dense films and bulk glasses of oxides and oxynitrides, this method's mean error, and its root-mean-square error in a change, were: density 1% low and 5% (45 cases); Young's modulus 18% low and 21% (29 cases); index 1% high and 3% (34 cases); dielectric constant κ 3% low and 37% (76 cases); Tauc gap 13% low and 23% (31 cases, and 1 with no value). Over amorphous materials of all sorts, they were 1% high and 2% for 50 bond lengths, and 1% high and 13% for 53 coordination numbers. No formation energy or thermal conductivity was compared. Those cases had ε∞ from VASP's finite field at one k-point, so the index and κ with our DFT code's ε∞ haven't been compared with measurements.", "properties": {"density": {"bar": "met", "least_change_taken_as_resolved": "12%"}, "Young's modulus": {"bar": "missed, with an error in a change of 21% (23% among films), against a bar of 11% and 64% for predicting no change", "least_change_taken_as_resolved": "26%"}, "refractive index": {"bar": "missed, with an error in a change of 4.1% among films, against a bar of 3.5% and 19% for predicting no change", "least_change_taken_as_resolved": "7%"}, "dielectric constant κ": {"bar": "missed, with an error in a change of 37% (45% among films), against a bar of 15% and 90% for predicting no change", "least_change_taken_as_resolved": "57%"}, "mean bond length": {"bar": "missed, with an error in a change of 2.7% among films, against a bar of 2% and 22% for predicting no change", "least_change_taken_as_resolved": "4%"}, "mean coordination number": {"bar": "missed, with an error in a change of 13% (15% among films), against a bar of 10% and 69% for predicting no change", "least_change_taken_as_resolved": "17%"}}}, "atoms_in_the_cell": {"Ga": 5, "In": 21, "O": 65, "Sn": 13}, "density_g_per_cm3": 6.717, "youngs_modulus_gpa": 121.564, "mean_coordination": 5.821, "mean_bond_length_angstrom": 2.114, "formation_energy_ev_per_atom": -1.814, "static_dielectric_constant": 16.462, "refractive_index": 2.151, "bulk_modulus_gpa": 109.424, "shear_modulus_gpa": 46.227, "electronic_dielectric_constant": 4.37, "hse06_gap_between_levels_at_gamma_ev": 2.164, "failures": [], "structure_from_the_learned_potential": {"cubic_cell_side_angstrom": 11.0, "positions_angstrom": {"Ga": [[0.404, 6.19, 9.112], [2.677, 7.728, 1.594], [5.586, 10.488, 5.305], [8.985, 5.361, 0.024], [5.568, 6.943, 0.431]], "In": [[0.328, 5.66, 1.811], [9.11, 3.702, 4.975], [6.5, 1.598, 7.362], [3.322, 4.082, 7.159], [2.173, 9.72, 4.358], [1.55, 1.243, 7.438], [6.36, 4.465, 9.554], [7.867, 0.149, 2.757], [9.371, 7.76, 3.201], [7.481, 1.222, 10.718], [3.487, 5.411, 3.667], [10.404, 0.499, 4.838], [8.622, 8.385, 10.821], [4.014, 7.963, 6.34], [9.811, 10.991, 9.081], [0.298, 6.57, 5.428], [6.323, 4.631, 6.208], [6.247, 9.388, 8.799], [1.459, 3.425, 10.113], [0.667, 9.133, 7.216], [2.163, 9.527, 10.323]], "O": [[4.361, 8.48, 8.351], [4.583, 4.17, 5.071], [4.085, 6.037, 7.282], [10.712, 2.473, 5.851], [4.217, 7.192, 4.443], [9.233, 1.066, 1.065], [9.855, 10.33, 7.112], [5.737, 8.465, 1.647], [3.889, 10.736, 0.004], [1.855, 5.08, 5.267], [8.974, 1.911, 3.644], [2.514, 2.493, 6.057], [5.369, 3.424, 7.731], [5.881, 3.093, 2.367], [0.277, 6.995, 3.392], [7.989, 8.226, 7.759], [10.378, 4.824, 8.046], [0.693, 3.03, 1.092], [8.439, 3.904, 9.904], [0.185, 5.144, 10.729], [2.864, 2.306, 8.743], [8.975, 9.415, 1.893], [1.707, 7.671, 9.17], [6.426, 8.426, 5.398], [0.276, 10.039, 3.389], [3.799, 0.891, 2.82], [1.335, 0.282, 0.773], [0.762, 1.66, 3.368], [8.024, 3.081, 6.74], [5.979, 10.125, 3.521], [8.318, 1.487, 8.748], [3.13, 2.622, 0.31], [2.874, 3.287, 3.262], [7.893, 10.255, 9.914], [1.153, 10.884, 5.856], [0.021, 2.03, 8.871], [5.93, 2.585, 10.41], [2.117, 5.044, 8.84], [7.042, 5.567, 0.47], [9.712, 8.245, 5.216], [5.212, 5.988, 2.355], [9.551, 6.811, 1.193], [3.271, 9.158, 2.63], [9.372, 5.643, 5.756], [3.694, 7.816, 0.029], [10.418, 9.619, 10.475], [10.846, 7.212, 7.489], [7.121, 5.565, 7.843], [2.403, 5.975, 1.982], [9.37, 6.694, 9.624], [1.392, 10.495, 8.635], [8.514, 10.633, 4.653], [3.882, 9.954, 5.617], [7.57, 6.741, 3.203], [5.622, 1.402, 5.292], [8.821, 4.175, 1.644], [6.419, 0.39, 1.292], [4.776, 5.635, 10.205], [10.778, 4.143, 3.471], [1.155, 8.498, 0.932], [1.842, 8.124, 5.788], [6.656, 7.901, 10.239], [6.744, 10.528, 6.83], [5.384, 0.458, 8.788], [7.231, 4.316, 4.367]], "Sn": [[4.26, 1.538, 10.03], [5.903, 7.783, 3.532], [2.181, 1.777, 1.859], [3.512, 6.737, 9.158], [6.937, 4.823, 2.408], [10.026, 2.637, 2.111], [4.797, 10.305, 1.807], [8.271, 9.286, 6.12], [10.903, 10.048, 1.416], [4.767, 2.493, 3.857], [8.918, 6.419, 7.622], [1.246, 3.233, 4.66], [9.395, 3.147, 8.289]]}}, "structure_relaxed_by_dft": {"cubic_cell_side_angstrom": 10.972, "positions_angstrom": {"Ga": [[0.399, 6.192, 9.103], [2.652, 7.706, 1.599], [5.565, 10.468, 5.302], [8.975, 5.339, 0.023], [5.528, 6.917, 0.438]], "In": [[0.324, 5.647, 1.82], [9.071, 3.687, 4.961], [6.473, 1.607, 7.331], [3.305, 4.076, 7.123], [2.156, 9.674, 4.339], [1.548, 1.237, 7.42], [6.34, 4.455, 9.535], [7.841, 0.145, 2.764], [9.362, 7.752, 3.198], [7.492, 1.247, 10.707], [3.474, 5.398, 3.65], [10.381, 0.473, 4.837], [8.559, 8.36, 10.795], [4.013, 7.947, 6.322], [9.783, 10.963, 9.058], [0.31, 6.54, 5.425], [6.278, 4.673, 6.2], [6.205, 9.384, 8.783], [1.449, 3.424, 10.079], [0.691, 9.098, 7.225], [2.198, 9.502, 10.295]], "O": [[4.321, 8.475, 8.336], [4.567, 4.168, 5.047], [4.119, 6.018, 7.252], [10.684, 2.455, 5.859], [4.191, 7.186, 4.413], [9.262, 1.046, 1.053], [9.837, 10.296, 7.098], [5.741, 8.454, 1.636], [3.911, 10.713, 10.962], [1.861, 5.048, 5.291], [8.937, 1.905, 3.638], [2.532, 2.453, 6.024], [5.346, 3.43, 7.707], [5.882, 3.083, 2.349], [0.311, 6.986, 3.398], [7.976, 8.209, 7.76], [10.354, 4.81, 8.031], [0.7, 3.019, 1.086], [8.427, 3.857, 9.891], [0.187, 5.132, 10.711], [2.842, 2.331, 8.707], [8.932, 9.396, 1.89], [1.704, 7.673, 9.137], [6.401, 8.371, 5.407], [0.262, 10.005, 3.367], [3.804, 0.886, 2.811], [1.353, 0.268, 0.775], [0.756, 1.64, 3.364], [7.989, 3.087, 6.717], [5.975, 10.087, 3.521], [8.288, 1.473, 8.706], [3.129, 2.611, 0.3], [2.861, 3.278, 3.245], [7.838, 10.245, 9.91], [1.158, 10.84, 5.844], [0.023, 2.029, 8.861], [5.922, 2.566, 10.361], [2.113, 5.053, 8.807], [7.029, 5.546, 0.46], [9.685, 8.221, 5.211], [5.193, 5.975, 2.331], [9.526, 6.796, 1.202], [3.268, 9.142, 2.618], [9.347, 5.625, 5.733], [3.679, 7.797, 0.03], [10.367, 9.576, 10.434], [10.824, 7.193, 7.473], [7.116, 5.548, 7.842], [2.397, 5.936, 1.955], [9.339, 6.678, 9.605], [1.394, 10.483, 8.632], [8.485, 10.609, 4.655], [3.859, 9.934, 5.594], [7.556, 6.73, 3.199], [5.625, 1.407, 5.265], [8.806, 4.15, 1.648], [6.408, 0.426, 1.304], [4.737, 5.595, 10.188], [10.757, 4.133, 3.477], [1.137, 8.475, 0.918], [1.851, 8.084, 5.783], [6.603, 7.865, 10.186], [6.73, 10.501, 6.82], [5.292, 0.456, 8.687], [7.196, 4.328, 4.362]], "Sn": [[4.246, 1.543, 9.978], [5.891, 7.771, 3.524], [2.186, 1.769, 1.853], [3.505, 6.716, 9.126], [6.925, 4.819, 2.399], [10.017, 2.62, 2.115], [4.798, 10.286, 1.796], [8.248, 9.26, 6.116], [10.857, 10.031, 1.389], [4.762, 2.491, 3.837], [8.901, 6.41, 7.598], [1.249, 3.209, 4.658], [9.369, 3.132, 8.253]]}}, "run_times": ["r²SCAN response to a field in our DFT code, 4 runs (96 to 104 atoms): 28 to 31 s each on one H100."]}